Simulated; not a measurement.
{"material": "amorphous Si₇₉Al₂₁ oxynitride with 32% N", "nominal_atomic_percent": {"Al": 7.97, "N": 19.85, "O": 42.18, "Si": 30.0}, "how_its_cells_were_made": "The learned potential PET-MAD-S 1.6 cooled 6 melts of about 100 atoms (starting temperature 4000 to 4300 K) at 87 to 95 K/ps, with its pressure corrected to DFT's, to 45% of their starting temperature, and then to 300 K in a few ps. VASP, in r²SCAN+rVV10 without spin, then relaxed each glass's atoms and volume at 0 K. Springs kept the hot anions from pairing. So fast a quench leaves more disorder than a real glass has, and the composition may really crystallise or unmix.", "cell": "Number 3 of 6. One cell's values scatter about the glass's.", "atoms_in_the_cell": {"Al": 8, "N": 20, "O": 42, "Si": 30}, "structure": {"method": "A learned potential's quench, last relaxed in r²SCAN+rVV10 by our DFT code.", "cubic_cell_side_angstrom": 10.963, "positions_angstrom": {"Al": [[0.52, 6.85, 6.62], [3.59, 5.02, 1.31], [6.63, 6.64, 0.76], [1.39, 9.08, 4.88], [2.32, 3.44, 10.44], [6.24, 0.61, 3.79], [2.04, 0.42, 8.56], [7.76, 9.33, 1.91]], "N": [[6.36, 10.51, 2.34], [0.12, 5.35, 7.6], [8.73, 4.12, 5.38], [3.94, 4.22, 10.62], [8.97, 8.35, 3.12], [9.56, 2.78, 3.01], [1.5, 9.01, 3.01], [4.99, 0.93, 5.11], [6.23, 0.7, 7.8], [1.93, 7.6, 5.81], [7.66, 1.57, 4.42], [2.86, 10.01, 5.46], [10.65, 9.66, 5.33], [10.96, 6.1, 10.34], [0.09, 6.56, 2.11], [7.21, 6.56, 5.99], [1.38, 8.25, 0.37], [5.43, 10.66, 10.48], [3.81, 9.33, 1.32], [10.51, 1.44, 5.22]], "O": [[4.81, 7.96, 5.5], [4.7, 5.31, 5.83], [3.64, 7.67, 9.99], [6.4, 3.85, 3.78], [6.17, 6.05, 10.19], [9.27, 5.59, 3.61], [10.1, 8.61, 9.64], [6.4, 8.42, 0.98], [9.15, 4.29, 9.44], [0.69, 0.25, 7.44], [2.79, 4.85, 7.53], [8.43, 2.0, 8.68], [5.56, 5.44, 1.56], [1.61, 0.04, 1.23], [4.18, 2.77, 6.89], [8.25, 10.43, 9.26], [3.75, 0.68, 8.29], [2.88, 6.81, 1.6], [1.7, 4.49, 0.89], [5.28, 4.73, 8.27], [1.34, 7.65, 8.61], [0.96, 3.84, 9.28], [10.67, 0.12, 10.24], [2.26, 1.71, 4.84], [3.87, 4.4, 2.94], [8.93, 0.13, 6.9], [1.18, 2.86, 6.83], [3.38, 0.24, 3.12], [1.88, 1.61, 10.06], [2.23, 9.88, 9.4], [8.28, 6.56, 1.34], [8.6, 2.41, 0.33], [6.6, 3.46, 10.05], [0.46, 3.89, 4.52], [8.94, 9.77, 0.75], [3.77, 8.59, 7.65], [5.69, 6.38, 3.78], [6.55, 2.93, 6.35], [9.4, 10.92, 3.23], [0.17, 2.1, 0.96], [10.03, 4.4, 1.1], [9.95, 6.77, 5.77]], "Si": [[5.38, 4.94, 3.14], [5.43, 1.75, 6.56], [10.56, 4.98, 9.15], [9.35, 6.81, 2.5], [8.14, 3.06, 9.85], [9.27, 1.41, 4.01], [0.81, 0.88, 0.15], [5.12, 0.24, 9.01], [9.76, 2.85, 1.35], [2.58, 10.16, 2.2], [1.3, 7.68, 1.98], [8.61, 5.89, 5.59], [3.37, 0.49, 4.75], [9.81, 9.52, 3.92], [4.31, 4.39, 7.08], [5.44, 9.88, 1.0], [10.48, 0.12, 6.35], [9.45, 9.98, 10.24], [0.91, 2.47, 5.28], [3.1, 8.07, 0.47], [3.4, 8.49, 6.07], [5.68, 6.58, 5.39], [9.85, 4.1, 4.08], [0.31, 5.37, 0.89], [1.34, 4.22, 7.65], [7.95, 0.57, 8.12], [2.77, 8.49, 8.85], [0.42, 7.72, 10.02], [5.45, 4.64, 9.86], [7.33, 3.18, 4.97]]}}, "density": {"method": "The volume that VASP's r²SCAN+rVV10 gave after the learned potential's quench.", "known_error": "It was 4% from the measured density (root mean square) in 45 oxide glasses and dense films.", "g_per_cm3": 2.53}, "thermal_conductivity": {"method": "Calculated by the harmonic theory of Allen and Feldman, in r²SCAN+rVV10 without spin, by our plane-wave PAW DFT code. That relaxed the cell's atoms again at its volume, to 0.003 eV/Å, and found its force constants by perturbation theory, at 500 eV and Γ. They were interpolated to 4×4×4 wavevectors, with the long-ranged forces of the Born charges. A mode's diffusivity sums its couplings to the others by the heat flux, and we gave that sum's delta function a Gaussian's standard deviation of 1.6 meV, which is four spacings of the lower half of the modes. The modes have Bose–Einstein statistics, and the structure is frozen at every temperature. Anharmonicity, the long free paths of sound waves, any electrons' heat and a film's interfaces are left out.", "known_error": "It usually reads low, and it failed its check on films. For about 55 bulk oxide glasses at room temperature, it gave a median 0.8 of the measured value, and 0.65 to 1.1 for eight in ten. About a quarter of those were measured as diffusivities, which we multiplied by our own heat capacities. For 19 oxide and nitride films the median was 0.8 too, but that range was 0.5 to 1.6, and it predicted the changes between one laboratory's films no better than assuming none. In–Zn and In–Ga–Zn oxides read 0.45 to 0.75, and no oxide of Hf or Zr could be checked. Other temperatures are nearly unchecked, and the cold values can be much lower still, as Si₃N₄'s was at 100 K.", "at_300_k_w_per_m_k": 1.07, "along_x_y_and_z_at_300_k_w_per_m_k": [1.17, 1.04, 1.02], "by_temperature_w_per_m_k": {"100 K": 0.471, "150 K": 0.701, "200 K": 0.866, "250 K": 0.985, "300 K": 1.07, "400 K": 1.19, "500 K": 1.27, "600 K": 1.31}}, "dielectric_response": {"method": "Perturbation theory in r²SCAN+rVV10 by our DFT code, on a shifted 2×2×2 mesh, with the ions' part from the harmonic modes at Γ. One soft mode can dominate that part in a cell.", "known_error": "These weren't themselves checked against measurements. In 356 oxide cells both constants were a median 2% above those of a method in VASP, whose static constant erred by about 25% against measured oxides. That one was 1.6 to 1.8 times too high for five of nine films with much La or Zr, and only 0.4 to 0.6 of the four highest measured constants, those of Nb₂O₅, SrTa₂O₆, LaLuO₃ and a bismuth borate.", "electronic_dielectric_constant": 2.77, "static_dielectric_constant": 6.19, "mean_born_charges_e": {"Al": 2.67, "N": -2.1, "O": -1.78, "Si": 3.19}}, "run_times": ["r²SCAN+rVV10 relaxation, perturbation theory with a field and Allen–Feldman sums in our DFT code (100 atoms): 399 s on 16 vCPUs (AMD EPYC)."]}